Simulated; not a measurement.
{"fragment": "Ru(Me-amd)2(CO)2", "formula": "RuC10H18N4O2", "covered_by": "H*, 8 in the cell, or 5.0 a nm²", "abbreviations": {"Me-amd": "N,N'-dimethylacetamidinate, C4H9N2"}, "face": "Ru(0001)", "about": "Part of a network of reactions for the thermal atomic layer deposition of Ru on itself. The slab was cut from the crystal at rev-vdW-DF2's lattice (a = 2.711, c = 4.276 Å), and is 6.4 Å thick, with its lowest 50% of atoms held. In rev-vdW-DF2's tests of this slab with Cl, CO and an adatom, a finer k-mesh than the energies' moved an energy of adsorption by up to 0.01 eV (0.5%), a wider cell (where the site was the same) by 0.01 eV (0.6%), and more held layers by 0.07 eV (3.3%), where the percentages are of those energies' mean size.", "method": "Plane-wave PAW DFT in our DFT code. rev-vdW-DF2 made the structures and vibrations, from starts that learned potentials proposed, and r²SCAN+rVV10, optB88-vdW and RPBE are single points on those structures. optB88-vdW is close kin to rev-vdW-DF2, so their agreement shows little. RPBE has no dispersion, so it binds large fragments too weakly, to the slab and to each other. A star marks what is adsorbed. Energies are electronic, with no zero-point energy unless they say so. PET-MAD ran with D3 dispersion. The slab is Ru100, with its lowest 50 atoms held, in a cell of 1.59 nm² by 27.5 Å, with a dipole correction. Its k-mesh is 2×2 shifted for structures and 3×3 shifted for energies, which are extrapolated from a Gaussian smearing of 0.2 eV. Each energy had a search for lower electronic states. rev-vdW-DF2's also tested for a magnet, and the other methods have spin only where it found one. In a bond or a structure the slab's atoms are marked (s) and the layer's (l), and z is from the slab's highest atom under the layer alone. Atoms count as bonded within 1.22 times the sum of their covalent radii plus 0.1 Å, and hollows of different stacking aren't told apart. Wavenumbers are with the slab held still, so by the reduced mass the stretch of a bond to one of its atoms is too low, by up to about half where that atom is much the lighter. The layer is held still too, so the stretch of a heavy atom's bond to one of its light atoms can be several times too low. The layer's copies are spectators, and whatever the equation names is added to them. Every structure has that same count, which stay whole on the slab but are arranged anew, and its energy is taken against the layer alone, as its own search arranged it, which needn't be the lowest way. What is added can squeeze the spectators into the rest of a small cell, which can cost more than on a wide face at this coverage. Only a metal atom that is added, bare or in a complex, may bond to spectators, and not if one of its ligands is their like. Any other bond to one counts as another species, and so as another step. Whether such a layer would form, or last at a process's temperature, isn't tested here.", "the_layer_alone_in_rev-vdW-DF2": {"copies_by_their_bonds": {"H to 3 Ru": 8}}, "known_errors": ["Against 9 binding energies of H, O and small molecules on Ru, Rh and Ir, derived from measurements, the mean absolute error was 0.33 eV (29% of the mean size) in rev-vdW-DF2, 0.49 (43%) in r²SCAN+rVV10, 0.33 (29%) in optB88-vdW and 0.29 (25%) in RPBE. In rev-vdW-DF2, all of them were too strong. RPBE's error is mostly that of NH₃ and two alkanes, which it binds too weakly or not at all. In rev-vdW-DF2, 7 differences between them of over 0.2 eV (0.61 on average) were 25% off, and 100% had the right sign. So rev-vdW-DF2 missed our pass mark (0.2 eV and 25%, with differences under 50% off and 85% right in sign). Trends between faces are barely tested. No measured case had a halogen, a precursor or a large ligand, or was on Mo or a compound.", "In all 26 whole reactions that were checked against tabulated enthalpies (of metal halides, carbonyls and RuO₄), all four methods put the way from the gaseous precursor to the film too far uphill, by a mean 1.6 to 1.9 eV a molecule (47% to 57% of the mean size). Their spread doesn't show this error, and how it's shared among the steps is unknown.", "That check is of clean faces. Among spectators only two values were checked, water's binding among O on Ru and CO's barrier to burning among O on Rh (with 0.44 of a layer, against the measured 0.5), and the mean absolute error was 0.18 eV (20% of the mean size) in rev-vdW-DF2, 0.33 (37%) in r²SCAN+rVV10, 0.18 (21%) in optB88-vdW and 0.27 (30%) in RPBE. These are too few for a pass.", "A lower arrangement may exist. A fragment that is no step's reactant has seldom had such a start.", "Of 161 random states and tops on covered faces, a search twice as long from another seed found one lower by over 0.1 eV for 29 (18%), by 1.12 eV at most, and only a higher one for 25. It found one for 1 of the 2 that had none.", "In 14 random cases with no spin in the narrower cells, VASP's r²SCAN+rVV10 gave the saddles' heights over their two ends within 0.008 eV of this program's on average (1.0% of their mean size), and 0.04 eV at worst."], "search": "The learned potential PET-MAD relaxed 56 starts, and then 48 changes to the lowest. The starts brought the free molecule down onto the layer or into a hole in it, or took its poses from the clean face, so a lower form may lie behind a barrier. One more had DFT's state on the clean face, held while the spectators settled. Another learned potential relaxed the lowest again. DFT relaxed 6 of the proposed structures.", "reaction": "Ru(Me-amd)2(CO)2(g) → Ru(Me-amd)2(CO)2*", "its_energy_eV": {"covered": {"rev-vdW-DF2": -4.52, "r²SCAN+rVV10": -5.32, "optB88-vdW": -4.43, "RPBE": -0.51, "range": "4.81 eV, 130% of their mean size (0.89 eV without RPBE)", "signs": "agree"}, "clean": {"rev-vdW-DF2": -4.72, "r²SCAN+rVV10": -5.53, "optB88-vdW": -4.61, "RPBE": -0.78}}, "rise_from_the_clean_face_eV": {"rev-vdW-DF2": 0.2, "r²SCAN+rVV10": 0.2, "optB88-vdW": 0.18, "RPBE": 0.28, "range": "0.10 eV, 47% of their mean size (0.02 eV without RPBE)", "signs": "agree"}, "entrance": "PET-MAD pressed the molecule through the layer onto the slab and lifted it off in several ways, and DFT relaxed only the highest point of the lowest one or two, with the height of its centre held and springs that keep its bonds from stretching far, which can raise it. A point whose layer then moved by over 0.8 Å is passed over, so the easiest way in may be lower. It lay 2.2 Å from the slab, and at -0.94 eV against the free molecule in rev-vdW-DF2. So no clear barrier over the gas was seen, but the potential may hide one further in.", "in_rev-vdW-DF2": {"bonded": "Ru to 2 Ru; N to 1 Ru (×3); H to 1 Ru; N to 2 Ru; C to 1 Ru", "bonded_on_the_clean_face": "Ru to 2 Ru; N to 1 Ru (×3); H to 1 Ru; N to 2 Ru; C to 1 Ru", "bonds_to_the_slab_Å": {"Ru1–Ru(s)": [2.75, 2.82], "N6–Ru(s)": [2.13], "N12–Ru(s)": [2.17], "H18–Ru(s)": [1.99], "N21–Ru(s)": [2.2, 2.22], "N27–Ru(s)": [2.14], "C34–Ru(s)": [2.0]}, "own_bonds_Å": {"C2–N6": 1.47, "N6–C7": 1.32, "C7–C8": 1.51, "Ru1–N12": 2.21, "C7–N12": 1.4, "N12–C13": 1.48, "C17–N21": 1.47, "Ru1–C22": 2.17, "N21–C22": 1.42, "C22–C23": 1.51, "Ru1–N27": 2.17, "C22–N27": 1.38, "N27–C28": 1.47, "Ru1–C32": 1.86, "C32–O33": 1.17, "Ru1–C34": 2.02, "C34–O35": 1.21}, "bader_charge_e": -0.89, "bader_charges_e": {"Ru1": 0.72, "C2": 0.31, "N6": -1.09, "C7": 0.93, "C8": 0.01, "N12": -1.01, "C13": 0.3, "C17": 0.31, "N21": -0.99, "C22": 0.67, "C23": 0.03, "N27": -1.01, "C28": 0.31, "C32": 0.84, "O33": -1.14, "C34": 0.64, "O35": -1.12}, "work_function_eV": {"the_layer_alone": 5.3, "with_it": 4.11}, "wavenumbers_cm-1": "48 59 68 86 91 94 112 124 129 143 153 158 164 191 204 207 215 221 239 243 253 262 281 288 298 313 340 372 394 398 406 407 420 438 447 469 489 498 514 527 534 549 560 587 600 757 783 919 936 990 1001 1002 1007 1045 1065 1075 1079 1081 1086 1091 1094 1112 1120 1234 1254 1317 1323 1350 1357 1364 1383 1390 1393 1395 1402 1409 1413 1420 1423 1437 1443 1449 1455 1482 1503 1604 1904 2676 2879 2893 2908 2922 2925 2939 2944 2946 2968 2976 2987 2995 2998 3033 3041 3078 3094", "to_the_nearest_spectators_Å": ["H31–H(l) 2.55", "H3–H(l) 2.72", "H16–H(l) 2.72"], "structure_Å": "Ru1 0.00 0.00 2.39; C2 -3.77 2.66 2.88; H3 -4.61 2.28 2.29; H4 -3.79 2.16 3.86; H5 -3.93 3.74 3.02; N6 -2.52 2.40 2.14; C7 -1.38 2.50 2.80; C8 -1.33 3.06 4.21; H9 -0.64 2.50 4.84; H10 -0.97 4.10 4.16; H11 -2.30 3.08 4.69; N12 -0.17 2.19 2.18; C13 1.01 2.85 2.80; H14 1.92 2.50 2.28; H15 1.13 2.60 3.86; H16 0.95 3.95 2.67; C17 -3.41 -0.70 2.53; H18 -4.04 -0.02 1.90; H19 -3.08 -0.04 3.35; H20 -4.08 -1.49 2.90; N21 -2.26 -1.25 1.80; C22 -1.27 -1.73 2.70; C23 -1.72 -2.32 4.01; H24 -2.25 -3.27 3.80; H25 -0.87 -2.54 4.67; H26 -2.40 -1.66 4.56; N27 -0.09 -2.15 2.11; C28 0.84 -2.95 2.91; H29 0.98 -2.53 3.92; H30 1.82 -2.94 2.41; H31 0.50 -3.99 2.96; C32 0.34 0.08 4.21; O33 0.59 0.11 5.35; C34 1.96 -0.11 1.88; O35 3.03 -0.19 2.44; Ru(s) -1.50 -0.18 0.01; Ru(s) 1.33 -0.13 -0.02; Ru(s) -2.78 2.25 0.03; Ru(s) -0.09 2.23 0.02; Ru(s) -4.20 -0.12 -0.08; Ru(s) -2.77 -2.45 0.03; Ru(s) -0.06 -2.47 -0.01; H(l) -0.05 -5.59 1.06; H(l) -6.88 1.40 1.05; H(l) 1.26 6.11 1.05"}, "run_times": ["a search for a fragment's layers with the learned potential PET-MAD (138 atoms): 2,236 s on 16 vCPUs (AMD EPYC).", "anneals by molecular dynamics, and relaxations with a learned potential, and not DFT (108 atoms): 97 s on one shared H100.", "relaxations with a learned potential, and not DFT, 2 runs (108 to 143 atoms): 1 to 2 s each on one shared H100.", "rev-vdW-DF2 relaxation of a slab in our DFT code, 11 runs (108 to 143 atoms): 61 to 3,277 s each on 16 vCPUs (AMD EPYC, Intel Xeon).", "rev-vdW-DF2 single point on a slab in our DFT code, with a search for lower electronic states, 6 runs (108 to 143 atoms): 52 to 1,426 s each on 16 vCPUs (AMD EPYC, Intel Xeon).", "a search for a fragment's poses with the learned potential PET-MAD (135 atoms): 962 s on 16 vCPUs (AMD EPYC).", "a search for a fragment's poses among spectators with the learned potential PET-MAD (143 atoms): 1,632 s on 16 vCPUs (AMD EPYC).", "a search for spectators' places around a held fragment with the learned potential PET-MAD (143 atoms): 107 s on 16 vCPUs (AMD EPYC).", "r²SCAN+rVV10 single point on a slab in our DFT code, with a search for lower electronic states, 4 runs (108 to 143 atoms): 416 to 745 s each on 16 vCPUs (AMD EPYC, Intel Xeon).", "optB88-vdW single point on a slab in our DFT code, with a search for lower electronic states, 4 runs (108 to 143 atoms): 87 to 308 s each on 16 vCPUs (AMD EPYC, Intel Xeon).", "RPBE single point on a slab in our DFT code, with a search for lower electronic states, 4 runs (108 to 143 atoms): 66 to 238 s each on 16 vCPUs (AMD EPYC, Intel Xeon).", "rev-vdW-DF2 force constants of an adsorbate by finite differences in our DFT code, 6 runs (143 atoms): 1,070 to 3,062 s each on 16 vCPUs (AMD EPYC, Intel Xeon).", "rev-vdW-DF2 relaxation with a molecule's height held in our DFT code, with the learned potential PET-MAD choosing the steps, 2 runs (143 atoms): 781 to 4,645 s each on 16 vCPUs (Intel Xeon).", "a run of our DFT code that needed more memory (143 atoms): 693 s on 16 vCPUs (Intel Xeon).", "rev-vdW-DF2 single point on a slab in our DFT code, with a search for lower electronic states (143 atoms): 1,494 s on 32 vCPUs (Intel Xeon)."]}